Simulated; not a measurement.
{"subject": "A step of wet etching: the Ge–O bond of Ge(OH)F₂–OSiH₃, attacked in water by H₂O₂, keeping its O–O bond, with 3 further water molecules", "context": "The cluster is a free molecule that stands for one site of SiGe's oxide, with no lattice to hold it. The etchant is met in peroxide baths. Clusters and etchants are crossed systematically, so this needn't be a workable etch, and one step's rate isn't a film's etch rate.", "cluster_smiles": "[OH][Ge:1]([F])([F])[O:2][SiH3]", "etchant_smiles": "[OH:3]O", "numbered_atoms": "1 is the centre, 2 leaves it, and 3 or an atom like it attacks. Protons on N, O, S and halogens are free to move, so the names are of the starting forms.", "total_charge": 0, "method": {"search": "A learned potential (OrbMol-v2), with a correction for the solvent that we fitted to DFT, searched at random for the complexes, intermediates and saddles, with protons passing directly or by way of the other molecules. It kept only paths on which the named etchant breaks the named bond, though a water may bind the centre too, and which leave the cluster's other bonds whole. So an attack by another of the molecules, on another bond or on a capping group may be faster. Most of that search ran on a quicker network that we taught to copy the potential, which then refined the lowest. All structures are closed shells, so no path by way of radicals, or of the solid's own electrons and holes, was searched.", "structures_and_vibrations": "B3LYP-D4 in PySCF, in a C-PCM continuum of water with SMD's radii (but at least 2 Å for metals), then converged the lowest candidates, followed each saddle downhill to both its ends by relaxations in short steps, and gave the vibrations, by differences of its forces. Its basis is def2-SVP on H to F, and def2-TZVP on heavier atoms without the main groups' f functions, with diffuse functions on N, chalcogens and halogens. Every structure, vibration and energy here is from DFT or beyond. ", "energies": "Final energies are single points by PySCF, in the def2-TZVPD basis with density fitting, in SMD's continuum of water at 25 °C, with SMD18's radii for Br and I and at least 2 Å for each metal. Elements past Kr have def2's scalar-relativistic core potentials, and there is no other relativity, no spin–orbit coupling and no counterpoise correction. The second continuum is C-PCM, with 1.2 times the van der Waals radii (1.32 Å for H, and at least 2.4 Å for metals) and no surface tensions. The values in a vacuum are on the same structures. There most ions with two or more negative charges don't bind their last electrons, which only the basis holds in. CCSD(T) is a composite estimate of its basis limit in a vacuum, with ωB97M-V's solvation energy added: Hartree–Fock in quadruple zeta, MP2's correlation extrapolated from triple and quadruple zeta (both by PySCF), and Psi4's DLPNO-CCSD(T) less its local MP2 in triple zeta, with its normal cut-offs, but for a tight one on pairs and looser ones on triples. The bases are jun-cc-pV(n+d)Z for H, B to F and Al to Cl, cc-pwCVnZ for the d block, and aug-cc-pwCVnZ less its highest diffuse shell for the heavier p block, with core potentials from Cu on. The d block's outer cores and the heavier p block's d shells are correlated, and other cores are frozen. On 14 small reactions of ours, the local approximation was 0.014 eV (0.6% of their mean size) from canonical CCSD(T) on average, and at most 0.04 eV (3%), and bound every complex a little too weakly.", "charges_and_bond_orders": "Charges, Wiberg's bond orders (both in intrinsic atomic orbitals) and frontier levels are ωB97M-V's in SMD. Atoms are numbered by their lines in that point's own structure, and angles are in degrees.", "free_energies": "A free energy adds to each method's energy the zero-point and thermal terms of a rigid rotor and harmonic oscillator, with Grimme's free-rotor entropy for soft modes, at 1 mol/L. Each state is the lowest arrangement that was found for it, with no symmetry number or entropy of conformers, so values are for one bond. Changes of conformer and of hydrogen bonds, the moves of protons away from an intermediate's centre or within the reactants' and products' complexes, and a metal's uptake of water are all taken to be fast.", "barriers_and_rates": "The barrier is the largest rise in free energy along the path, from the separate reactants, their complex, or any intermediate that is reached before that rise's top. B3LYP-D4, with estimated thermal terms, judges which minima off the path are so reached. But where such a minimum seemed deep enough to raise the barrier, and its way in lay within about 30 kJ/mol of that top, ωB97M-V at 25 °C settles it for all methods. Every method's barrier is along the path that is lowest by ωB97M-V, which needn't be its own lowest. Rates are Eyring's, with no tunnelling or recrossing. The continuum is that of pure water at 25 °C at every temperature, which is a rough stand-in for a hot or concentrated bath, and its own entropy is counted in the energy. Bringing molecules together costs a gas's entropy here, so a barrier from the separate reactants probably grows too fast with temperature, by roughly 15 kJ/mol in 100 K, and these rates give no reliable activation energy. One sort of minimum off the path doesn't count towards the barrier: one with another of the molecules on its centre, if breaking the named bond from there was found to be clearly easier than returning to the path."}, "known_errors": "These calculations missed their check against measurements, in every method. On 31 measured rates of molecules in water, ωB97M-V's barriers are 13 kJ/mol (17%) off on average, which is over a hundredfold in rate. It orders 49 of 53 clearly different pairs of molecules' rates rightly, but its differences are about as far off as the measured ones are large. Against 19 etch rates of Si, Ge and their compounds, each taken as one site's barrier, it's 27 kJ/mol (30%) off, and orders only 16 of 21 clear pairs rightly, so it doesn't predict selectivities. Its 22 activation energies are 30 kJ/mol (51%) too low on average. No molecule tested an oxidation, fluoride's attack on Si, or any bond of Si or Ge but Si–O, and nothing tested HfO₂, ZrO₂, a low-k film or any III–V compound but AlN. In our own tests, three new searches in place of the one, with an earlier and less thorough way of following them up, moved 102 barriers by 4 kJ/mol (6%) on average, 13 of them by over 10, and by at most 26. Converging and vibrating the structures again in a triple-zeta basis on every atom moved 21 smaller cases' barriers by 1.2 kJ/mol (1.4%) on average, and by at most 4. The forces leave out the grid's response. Adding it, on a finer grid, moved 34 structures' free energies by 0.3 kJ/mol on average (0.4% of a typical barrier), and by at most 3.", "separate_reactants": {"about": "The zero of every level is the cluster alone at 1 mol/L, and the etchant together with its waters at 1 mol/L, each in the continuum.", "cluster": {"centre": "Ge2", "centre's_charge": 1.94, "centre's_neighbours": [{"atoms": "Ge2–O5", "group": "O(Si), which leaves", "length_ang": 1.727, "bond_order": 0.81, "charge": -0.97, "hydrogen_bonds_accepted": 0}, {"atoms": "Ge2–O1", "group": "OH", "length_ang": 1.746, "bond_order": 0.84, "charge": -0.84, "hydrogen_bonds_accepted": 0, "angle_from_the_leaving_atom": 112}, {"atoms": "Ge2–F3", "group": "F", "length_ang": 1.743, "bond_order": 0.65, "charge": -0.56, "hydrogen_bonds_accepted": 0, "angle_from_the_leaving_atom": 109}, {"atoms": "Ge2–F4", "group": "F", "length_ang": 1.744, "bond_order": 0.65, "charge": -0.56, "hydrogen_bonds_accepted": 0, "angle_from_the_leaving_atom": 109}], "highest_filled_eV": -11.454, "lowest_empty_eV": 0.32}, "etchant_with_its_waters": {"molecules": "H₂O₂ + 3 H₂O", "highest_filled_eV": -10.452}}, "mechanism": "associative: the centre takes a new group, and the bond breaks afterwards", "lowest_path_found": [{"point": "the reactants' complex", "molecules": "GeSiH₄O₂F₂ + H₂O₂ + 3 H₂O", "free_energy_at_25_C_kJ_per_mol": {"ωB97M-V": 23.9, "PBE0-D3(BJ)": 19.2, "r²SCAN-D4": 15.7, "LC-ωPBE-D3(BJ)": 25.2, "ωB97M-V in C-PCM": 26.8}, "energy_without_thermal_terms_by_ωB97M-V_kJ_per_mol": -38.0, "centre": "Ge2", "centre's_charge": 1.92, "centre's_neighbours": [{"atoms": "Ge2–O5", "group": "O(Si), which leaves", "length_ang": 1.745, "bond_order": 0.77, "charge": -0.96, "hydrogen_bonds_accepted": 1}, {"atoms": "Ge2–O1", "group": "OH", "length_ang": 1.73, "bond_order": 0.89, "charge": -0.86, "hydrogen_bonds_accepted": 0, "angle_from_the_leaving_atom": 118}, {"atoms": "Ge2–F3", "group": "F", "length_ang": 1.744, "bond_order": 0.66, "charge": -0.55, "hydrogen_bonds_accepted": 0, "angle_from_the_leaving_atom": 110}, {"atoms": "Ge2–F4", "group": "F", "length_ang": 1.747, "bond_order": 0.64, "charge": -0.55, "hydrogen_bonds_accepted": 0, "angle_from_the_leaving_atom": 105}]}, {"point": "held point 1", "what": "No lower saddle was found for this part, in which Ge2–O8 forms. In its place this is the structure relaxed with Ge2–O8 held apart, from which DFT falls to the bonded side when it's let go.", "force_left_on_that_bond_eV_per_ang": 0.09, "free_energy_at_25_C_kJ_per_mol": {"ωB97M-V": 23.8, "PBE0-D3(BJ)": 22.5, "r²SCAN-D4": 18.7, "LC-ωPBE-D3(BJ)": 25.8, "ωB97M-V in C-PCM": 21.0}, "energy_without_thermal_terms_by_ωB97M-V_kJ_per_mol": -34.2, "note": "By ωB97M-V, with the thermal terms, it lies under a neighbouring minimum, and so is no barrier from that side.", "centre": "Ge2", "centre's_charge": 1.92, "centre's_neighbours": [{"atoms": "Ge2–O5", "group": "O(Si), which leaves", "length_ang": 1.729, "bond_order": 0.81, "charge": -0.96, "hydrogen_bonds_accepted": 0}, {"atoms": "Ge2–O1", "group": "OH", "length_ang": 1.737, "bond_order": 0.85, "charge": -0.84, "hydrogen_bonds_accepted": 1, "angle_from_the_leaving_atom": 114}, {"atoms": "Ge2–F3", "group": "F", "length_ang": 1.748, "bond_order": 0.64, "charge": -0.56, "hydrogen_bonds_accepted": 0, "angle_from_the_leaving_atom": 111}, {"atoms": "Ge2–F4", "group": "F", "length_ang": 1.747, "bond_order": 0.65, "charge": -0.56, "hydrogen_bonds_accepted": 0, "angle_from_the_leaving_atom": 106}, {"atoms": "Ge2–O8", "group": "OH(O)", "length_ang": 3.457, "bond_order": 0, "charge": -0.44, "hydrogen_bonds_accepted": 0, "angle_from_the_leaving_atom": 76}]}, {"point": "intermediate 1", "what": "an adduct", "molecules": "GeSiH₆O₄F₂ + 3 H₂O", "free_energy_at_25_C_kJ_per_mol": {"ωB97M-V": 13.1, "PBE0-D3(BJ)": 11.9, "r²SCAN-D4": -1.7, "LC-ωPBE-D3(BJ)": 16.7, "ωB97M-V in C-PCM": 11.9}, "energy_without_thermal_terms_by_ωB97M-V_kJ_per_mol": -53.2, "centre": "Ge2", "centre's_charge": 1.84, "centre's_neighbours": [{"atoms": "Ge2–O5", "group": "O(Si), which leaves", "length_ang": 1.781, "bond_order": 0.7, "charge": -0.96, "hydrogen_bonds_accepted": 1}, {"atoms": "Ge2–O1", "group": "OH", "length_ang": 1.768, "bond_order": 0.8, "charge": -0.86, "hydrogen_bonds_accepted": 0, "angle_from_the_leaving_atom": 121}, {"atoms": "Ge2–F3", "group": "F", "length_ang": 1.768, "bond_order": 0.61, "charge": -0.57, "hydrogen_bonds_accepted": 0, "angle_from_the_leaving_atom": 114}, {"atoms": "Ge2–F4", "group": "F", "length_ang": 1.801, "bond_order": 0.55, "charge": -0.6, "hydrogen_bonds_accepted": 0, "angle_from_the_leaving_atom": 96}, {"atoms": "Ge2–O8", "group": "OH(O)", "length_ang": 2.062, "bond_order": 0.37, "charge": -0.38, "hydrogen_bonds_accepted": 0, "angle_from_the_leaving_atom": 90}]}, {"point": "saddle 1", "what": "Between the two ends of its descents, H17 moves from O8 to O9.", "unstable_mode_per_cm": "275i", "that_mode_mostly_changes": ["O9–H17", "O8–H17"], "free_energy_at_25_C_kJ_per_mol": {"ωB97M-V": 11.6, "PBE0-D3(BJ)": 8.5, "r²SCAN-D4": -6.8, "LC-ωPBE-D3(BJ)": 13.9, "ωB97M-V in C-PCM": 11.2}, "energy_without_thermal_terms_by_ωB97M-V_kJ_per_mol": -50.6, "note": "By ωB97M-V, with the thermal terms, it lies under a neighbouring minimum, and so is no barrier from that side.", "centre": "Ge2", "centre's_charge": 1.83, "centre's_neighbours": [{"atoms": "Ge2–O5", "group": "O(Si), which leaves", "length_ang": 1.788, "bond_order": 0.69, "charge": -0.96, "hydrogen_bonds_accepted": 1}, {"atoms": "Ge2–O1", "group": "OH", "length_ang": 1.773, "bond_order": 0.79, "charge": -0.86, "hydrogen_bonds_accepted": 0, "angle_from_the_leaving_atom": 121}, {"atoms": "Ge2–F3", "group": "F", "length_ang": 1.774, "bond_order": 0.6, "charge": -0.58, "hydrogen_bonds_accepted": 0, "angle_from_the_leaving_atom": 113}, {"atoms": "Ge2–F4", "group": "F", "length_ang": 1.81, "bond_order": 0.54, "charge": -0.61, "hydrogen_bonds_accepted": 0, "angle_from_the_leaving_atom": 95}, {"atoms": "Ge2–O8", "group": "OH(O)", "length_ang": 2.011, "bond_order": 0.42, "charge": -0.4, "hydrogen_bonds_accepted": 0, "angle_from_the_leaving_atom": 91}], "other_changing_bonds": [{"atoms": "O8–H17", "length_ang": 1.163, "bond_order": 0.46}, {"atoms": "O9–H17", "length_ang": 1.254, "bond_order": 0.37}]}, {"point": "intermediate 2", "what": "an adduct", "molecules": "GeSiH₅O₄F₂⁻ + H₃O⁺ + 2 H₂O", "free_energy_at_25_C_kJ_per_mol": {"ωB97M-V": 11.5, "PBE0-D3(BJ)": 11.2, "r²SCAN-D4": -6.5, "LC-ωPBE-D3(BJ)": 16.4, "ωB97M-V in C-PCM": 19.6}, "energy_without_thermal_terms_by_ωB97M-V_kJ_per_mol": -58.8, "centre": "Ge2", "centre's_charge": 1.8, "centre's_neighbours": [{"atoms": "Ge2–O5", "group": "O(Si), which leaves", "length_ang": 1.779, "bond_order": 0.73, "charge": -0.98, "hydrogen_bonds_accepted": 0}, {"atoms": "Ge2–O1", "group": "OH", "length_ang": 1.813, "bond_order": 0.69, "charge": -0.82, "hydrogen_bonds_accepted": 1, "angle_from_the_leaving_atom": 121}, {"atoms": "Ge2–F3", "group": "F", "length_ang": 1.831, "bond_order": 0.51, "charge": -0.63, "hydrogen_bonds_accepted": 0, "angle_from_the_leaving_atom": 92}, {"atoms": "Ge2–F4", "group": "F", "length_ang": 1.852, "bond_order": 0.48, "charge": -0.59, "hydrogen_bonds_accepted": 1, "angle_from_the_leaving_atom": 91}, {"atoms": "Ge2–O8", "group": "O(O)", "length_ang": 1.851, "bond_order": 0.64, "charge": -0.49, "hydrogen_bonds_accepted": 1, "angle_from_the_leaving_atom": 119}]}, {"point": "saddle 2", "what": "Between the two ends of its descents, Ge2–O10 forms.", "unstable_mode_per_cm": "46i", "that_mode_mostly_changes": ["Ge2–O10"], "free_energy_at_25_C_kJ_per_mol": {"ωB97M-V": 29.7, "PBE0-D3(BJ)": 32.5, "r²SCAN-D4": 12.7, "LC-ωPBE-D3(BJ)": 34.3, "ωB97M-V in C-PCM": 31.5}, "energy_without_thermal_terms_by_ωB97M-V_kJ_per_mol": -33.8, "centre": "Ge2", "centre's_charge": 1.79, "centre's_neighbours": [{"atoms": "Ge2–O5", "group": "O(Si), which leaves", "length_ang": 1.796, "bond_order": 0.68, "charge": -0.98, "hydrogen_bonds_accepted": 0}, {"atoms": "Ge2–O1", "group": "OH", "length_ang": 1.795, "bond_order": 0.75, "charge": -0.88, "hydrogen_bonds_accepted": 0, "angle_from_the_leaving_atom": 150}, {"atoms": "Ge2–F3", "group": "F", "length_ang": 1.825, "bond_order": 0.52, "charge": -0.62, "hydrogen_bonds_accepted": 0, "angle_from_the_leaving_atom": 92}, {"atoms": "Ge2–F4", "group": "F", "length_ang": 1.789, "bond_order": 0.57, "charge": -0.6, "hydrogen_bonds_accepted": 0, "angle_from_the_leaving_atom": 104}, {"atoms": "Ge2–O7", "group": "O(O)", "length_ang": 1.953, "bond_order": 0.49, "charge": -0.47, "hydrogen_bonds_accepted": 1, "angle_from_the_leaving_atom": 82}, {"atoms": "Ge2–O10", "group": "OH₂", "length_ang": 2.84, "bond_order": 0.07, "charge": -0.72, "hydrogen_bonds_accepted": 1, "angle_from_the_leaving_atom": 75}]}, {"point": "intermediate 3", "what": "an adduct", "molecules": "GeSiH₇O₅F₂⁻ + H₃O⁺ + H₂O", "free_energy_at_25_C_kJ_per_mol": {"ωB97M-V": 15.6, "PBE0-D3(BJ)": 20.1, "r²SCAN-D4": -4.7, "LC-ωPBE-D3(BJ)": 20.7, "ωB97M-V in C-PCM": 18.8}, "energy_without_thermal_terms_by_ωB97M-V_kJ_per_mol": -50.4, "centre": "Ge2", "centre's_charge": 1.77, "centre's_neighbours": [{"atoms": "Ge2–O5", "group": "O(Si), which leaves", "length_ang": 1.84, "bond_order": 0.6, "charge": -0.99, "hydrogen_bonds_accepted": 1}, {"atoms": "Ge2–O1", "group": "OH₂", "length_ang": 2.113, "bond_order": 0.32, "charge": -0.67, "hydrogen_bonds_accepted": 0, "angle_from_the_leaving_atom": 85}, {"atoms": "Ge2–F3", "group": "F", "length_ang": 1.824, "bond_order": 0.52, "charge": -0.61, "hydrogen_bonds_accepted": 0, "angle_from_the_leaving_atom": 93}, {"atoms": "Ge2–F4", "group": "F", "length_ang": 1.817, "bond_order": 0.53, "charge": -0.62, "hydrogen_bonds_accepted": 0, "angle_from_the_leaving_atom": 166}, {"atoms": "Ge2–O7", "group": "O(O)", "length_ang": 1.895, "bond_order": 0.55, "charge": -0.51, "hydrogen_bonds_accepted": 1, "angle_from_the_leaving_atom": 90}, {"atoms": "Ge2–O11", "group": "OH", "length_ang": 1.87, "bond_order": 0.57, "charge": -0.79, "hydrogen_bonds_accepted": 1, "angle_from_the_leaving_atom": 98}]}, {"point": "saddle 3", "what": "Between the two ends of its descents, H23 moves from O11 to O5.", "unstable_mode_per_cm": "538i", "that_mode_mostly_changes": ["O11–H23", "O5–H23"], "free_energy_at_25_C_kJ_per_mol": {"ωB97M-V": 23.4, "PBE0-D3(BJ)": 28.5, "r²SCAN-D4": 4.2, "LC-ωPBE-D3(BJ)": 28.9, "ωB97M-V in C-PCM": 23.5}, "energy_without_thermal_terms_by_ωB97M-V_kJ_per_mol": -42.8, "centre": "Ge2", "centre's_charge": 1.76, "centre's_neighbours": [{"atoms": "Ge2–O5", "group": "OH(Si), which leaves", "length_ang": 1.931, "bond_order": 0.47, "charge": -0.88, "hydrogen_bonds_accepted": 0}, {"atoms": "Ge2–O1", "group": "OH", "length_ang": 1.829, "bond_order": 0.66, "charge": -0.85, "hydrogen_bonds_accepted": 1, "angle_from_the_leaving_atom": 90}, {"atoms": "Ge2–F3", "group": "F", "length_ang": 1.83, "bond_order": 0.53, "charge": -0.62, "hydrogen_bonds_accepted": 0, "angle_from_the_leaving_atom": 174}, {"atoms": "Ge2–F4", "group": "F", "length_ang": 1.81, "bond_order": 0.54, "charge": -0.62, "hydrogen_bonds_accepted": 0, "angle_from_the_leaving_atom": 91}, {"atoms": "Ge2–O7", "group": "O(O)", "length_ang": 1.899, "bond_order": 0.57, "charge": -0.51, "hydrogen_bonds_accepted": 0, "angle_from_the_leaving_atom": 85}, {"atoms": "Ge2–O10", "group": "OH₂", "length_ang": 2.09, "bond_order": 0.34, "charge": -0.68, "hydrogen_bonds_accepted": 0, "angle_from_the_leaving_atom": 87}], "other_changing_bonds": [{"atoms": "O5–H23", "length_ang": 1.2, "bond_order": 0.42}, {"atoms": "O11–H23", "length_ang": 1.217, "bond_order": 0.41}]}, {"point": "intermediate 4", "what": "an adduct", "molecules": "GeSiH₈O₅F₂ + 2 H₂O", "free_energy_at_25_C_kJ_per_mol": {"ωB97M-V": 14.9, "PBE0-D3(BJ)": 25.1, "r²SCAN-D4": 4.3, "LC-ωPBE-D3(BJ)": 23.1, "ωB97M-V in C-PCM": 15.6}, "energy_without_thermal_terms_by_ωB97M-V_kJ_per_mol": -55.2, "centre": "Ge2", "centre's_charge": 1.77, "centre's_neighbours": [{"atoms": "Ge2–O5", "group": "OH(Si), which leaves", "length_ang": 2.059, "bond_order": 0.34, "charge": -0.82, "hydrogen_bonds_accepted": 0}, {"atoms": "Ge2–O1", "group": "OH", "length_ang": 1.812, "bond_order": 0.69, "charge": -0.9, "hydrogen_bonds_accepted": 0, "angle_from_the_leaving_atom": 89}, {"atoms": "Ge2–F3", "group": "F", "length_ang": 1.816, "bond_order": 0.54, "charge": -0.62, "hydrogen_bonds_accepted": 0, "angle_from_the_leaving_atom": 173}, {"atoms": "Ge2–F4", "group": "F", "length_ang": 1.817, "bond_order": 0.53, "charge": -0.62, "hydrogen_bonds_accepted": 0, "angle_from_the_leaving_atom": 88}, {"atoms": "Ge2–O8", "group": "O(O)", "length_ang": 1.9, "bond_order": 0.56, "charge": -0.51, "hydrogen_bonds_accepted": 0, "angle_from_the_leaving_atom": 81}, {"atoms": "Ge2–O11", "group": "OH₂", "length_ang": 1.98, "bond_order": 0.43, "charge": -0.69, "hydrogen_bonds_accepted": 0, "angle_from_the_leaving_atom": 88}]}, {"point": "saddle 4", "what": "Between the two ends of its descents, Ge2–O5 breaks.", "unstable_mode_per_cm": "70i", "that_mode_mostly_changes": ["Ge2–O5"], "free_energy_at_25_C_kJ_per_mol": {"ωB97M-V": 32.2, "PBE0-D3(BJ)": 37.0, "r²SCAN-D4": 18.3, "LC-ωPBE-D3(BJ)": 39.7, "ωB97M-V in C-PCM": 28.5}, "energy_without_thermal_terms_by_ωB97M-V_kJ_per_mol": -35.2, "centre": "Ge2", "centre's_charge": 1.79, "centre's_neighbours": [{"atoms": "Ge2–O5", "group": "OH(Si), which leaves", "length_ang": 2.736, "bond_order": 0.09, "charge": -0.88, "hydrogen_bonds_accepted": 1}, {"atoms": "Ge2–O1", "group": "OH", "length_ang": 1.787, "bond_order": 0.75, "charge": -0.87, "hydrogen_bonds_accepted": 0, "angle_from_the_leaving_atom": 80}, {"atoms": "Ge2–F3", "group": "F", "length_ang": 1.779, "bond_order": 0.59, "charge": -0.59, "hydrogen_bonds_accepted": 0, "angle_from_the_leaving_atom": 173}, {"atoms": "Ge2–F4", "group": "F", "length_ang": 1.817, "bond_order": 0.54, "charge": -0.61, "hydrogen_bonds_accepted": 0, "angle_from_the_leaving_atom": 87}, {"atoms": "Ge2–O8", "group": "O(O)", "length_ang": 1.854, "bond_order": 0.66, "charge": -0.51, "hydrogen_bonds_accepted": 0, "angle_from_the_leaving_atom": 71}, {"atoms": "Ge2–O11", "group": "OH₂", "length_ang": 1.963, "bond_order": 0.45, "charge": -0.69, "hydrogen_bonds_accepted": 0, "angle_from_the_leaving_atom": 86}], "other_imaginary_modes_counted_as_real_per_cm": ["30i"]}, {"point": "the products' complex", "molecules": "GeH₄O₄F₂ + SiH₄O + 2 H₂O", "free_energy_at_25_C_kJ_per_mol": {"ωB97M-V": 21.8, "PBE0-D3(BJ)": 18.7, "r²SCAN-D4": 3.7, "LC-ωPBE-D3(BJ)": 26.1, "ωB97M-V in C-PCM": 20.9}, "energy_without_thermal_terms_by_ωB97M-V_kJ_per_mol": -48.5, "centre": "Ge2", "centre's_charge": 1.83, "centre's_neighbours": [{"atoms": "Ge2–O5", "group": "OH(Si), which leaves", "length_ang": 3.912, "bond_order": 0, "charge": -0.89, "hydrogen_bonds_accepted": 1}, {"atoms": "Ge2–O1", "group": "OH", "length_ang": 1.787, "bond_order": 0.74, "charge": -0.83, "hydrogen_bonds_accepted": 1}, {"atoms": "Ge2–F3", "group": "F", "length_ang": 1.77, "bond_order": 0.61, "charge": -0.58, "hydrogen_bonds_accepted": 0}, {"atoms": "Ge2–F4", "group": "F", "length_ang": 1.813, "bond_order": 0.55, "charge": -0.61, "hydrogen_bonds_accepted": 0}, {"atoms": "Ge2–O8", "group": "O(O)", "length_ang": 1.835, "bond_order": 0.69, "charge": -0.51, "hydrogen_bonds_accepted": 0}, {"atoms": "Ge2–O11", "group": "OH₂", "length_ang": 1.961, "bond_order": 0.46, "charge": -0.7, "hydrogen_bonds_accepted": 0}]}], "barrier": {"at_25_C_kJ_per_mol": {"ωB97M-V": 33.7, "PBE0-D3(BJ)": 37.4, "r²SCAN-D4": 29.6, "LC-ωPBE-D3(BJ)": 39.7, "ωB97M-V in C-PCM": 31.5}, "range_over_the_methods_kJ_per_mol": 10.1, "that_range_as_percent_of_ωB97M-V's_barrier": 30, "by_ωB97M-V_it_runs": "from intermediate 6, a side well that is reached more easily than that top, to saddle 4", "its_parts_by_ωB97M-V_kJ_per_mol": {"energy_in_a_vacuum": 94.8, "the_continuum": -59.4, "zero_point_energy": -5.2, "thermal_enthalpy": -1.8, "minus_T_times_entropy": 5.2}, "the_same_rise_by_the_structures'_B3LYP-D4_kJ_per_mol": 36.6}, "rates": [{"celsius": 25, "barrier_by_ωB97M-V_kJ_per_mol": 33.7, "log10_of_the_rate_per_second_with_1_mol_per_L_of_etchant": {"ωB97M-V": 6.9, "PBE0-D3(BJ)": 6.2, "r²SCAN-D4": 7.6, "LC-ωPBE-D3(BJ)": 5.8, "ωB97M-V in C-PCM": 7.3}, "log10_of_the_dilute_rate_constant_from_the_separate_reactants_by_ωB97M-V_L_per_mol_s": 7.2}, {"celsius": 80, "barrier_by_ωB97M-V_kJ_per_mol": 43.9, "log10_of_the_rate_per_second_with_1_mol_per_L_of_etchant": {"ωB97M-V": 6.4, "PBE0-D3(BJ)": 5.7, "r²SCAN-D4": 8.4, "LC-ωPBE-D3(BJ)": 5.3, "ωB97M-V in C-PCM": 6.5}}], "other_minima": [{"point": "intermediate 5", "what": "an adduct", "molecules": "GeSiH₅O₃F₂⁻ + H₂O₂ + H₃O⁺ + H₂O", "free_energy_at_25_C_kJ_per_mol": {"ωB97M-V": 2.2, "PBE0-D3(BJ)": 0.9, "r²SCAN-D4": -13.7, "LC-ωPBE-D3(BJ)": 3.7, "ωB97M-V in C-PCM": 5.8}, "energy_without_thermal_terms_by_ωB97M-V_kJ_per_mol": -67.1, "centre": "Ge2", "centre's_charge": 1.82, "centre's_neighbours": [{"atoms": "Ge2–O5", "group": "O(Si), which leaves", "length_ang": 1.805, "bond_order": 0.66, "charge": -0.96, "hydrogen_bonds_accepted": 1}, {"atoms": "Ge2–O1", "group": "OH", "length_ang": 1.81, "bond_order": 0.68, "charge": -0.81, "hydrogen_bonds_accepted": 1, "angle_from_the_leaving_atom": 118}, {"atoms": "Ge2–F3", "group": "F", "length_ang": 1.862, "bond_order": 0.47, "charge": -0.61, "hydrogen_bonds_accepted": 1, "angle_from_the_leaving_atom": 91}, {"atoms": "Ge2–F4", "group": "F", "length_ang": 1.841, "bond_order": 0.5, "charge": -0.63, "hydrogen_bonds_accepted": 0, "angle_from_the_leaving_atom": 91}, {"atoms": "Ge2–O11", "group": "OH", "length_ang": 1.786, "bond_order": 0.76, "charge": -0.87, "hydrogen_bonds_accepted": 0, "angle_from_the_leaving_atom": 120}]}, {"point": "intermediate 6", "what": "an adduct", "molecules": "GeSiH₆O₃F₂ + H₂O₂ + 2 H₂O", "free_energy_at_25_C_kJ_per_mol": {"ωB97M-V": -1.6, "PBE0-D3(BJ)": -0.5, "r²SCAN-D4": -10.9, "LC-ωPBE-D3(BJ)": 1.5, "ωB97M-V in C-PCM": 1.1}, "energy_without_thermal_terms_by_ωB97M-V_kJ_per_mol": -70.7, "centre": "Ge2", "centre's_charge": 1.84, "centre's_neighbours": [{"atoms": "Ge2–O5", "group": "O(Si), which leaves", "length_ang": 1.768, "bond_order": 0.74, "charge": -0.98, "hydrogen_bonds_accepted": 0}, {"atoms": "Ge2–O1", "group": "OH", "length_ang": 1.801, "bond_order": 0.7, "charge": -0.81, "hydrogen_bonds_accepted": 2, "angle_from_the_leaving_atom": 122}, {"atoms": "Ge2–F3", "group": "F", "length_ang": 1.77, "bond_order": 0.61, "charge": -0.58, "hydrogen_bonds_accepted": 0, "angle_from_the_leaving_atom": 120}, {"atoms": "Ge2–F4", "group": "F", "length_ang": 1.824, "bond_order": 0.53, "charge": -0.61, "hydrogen_bonds_accepted": 0, "angle_from_the_leaving_atom": 94}, {"atoms": "Ge2–O11", "group": "OH₂", "length_ang": 1.956, "bond_order": 0.45, "charge": -0.7, "hydrogen_bonds_accepted": 0, "angle_from_the_leaving_atom": 88}]}, {"point": "intermediate 7", "what": "an adduct", "molecules": "GeSiH₈O₄F₂ + H₂O₂ + H₂O", "free_energy_at_25_C_kJ_per_mol": {"ωB97M-V": -3.9, "PBE0-D3(BJ)": 5.5, "r²SCAN-D4": -13.6, "LC-ωPBE-D3(BJ)": 4.3, "ωB97M-V in C-PCM": -0.7}, "energy_without_thermal_terms_by_ωB97M-V_kJ_per_mol": -78.8, "centre": "Ge2", "centre's_charge": 1.78, "centre's_neighbours": [{"atoms": "Ge2–O5", "group": "O(Si), which leaves", "length_ang": 1.818, "bond_order": 0.65, "charge": -1.0, "hydrogen_bonds_accepted": 0}, {"atoms": "Ge2–O1", "group": "OH₂", "length_ang": 2.052, "bond_order": 0.36, "charge": -0.68, "hydrogen_bonds_accepted": 0, "angle_from_the_leaving_atom": 90}, {"atoms": "Ge2–F3", "group": "F", "length_ang": 1.811, "bond_order": 0.54, "charge": -0.62, "hydrogen_bonds_accepted": 0, "angle_from_the_leaving_atom": 96}, {"atoms": "Ge2–F4", "group": "F", "length_ang": 1.826, "bond_order": 0.52, "charge": -0.61, "hydrogen_bonds_accepted": 0, "angle_from_the_leaving_atom": 94}, {"atoms": "Ge2–O9", "group": "OH₂", "length_ang": 2.026, "bond_order": 0.39, "charge": -0.67, "hydrogen_bonds_accepted": 0, "angle_from_the_leaving_atom": 177}, {"atoms": "Ge2–O11", "group": "OH", "length_ang": 1.829, "bond_order": 0.65, "charge": -0.85, "hydrogen_bonds_accepted": 1, "angle_from_the_leaving_atom": 96}]}], "ways_into_side_wells": [{"from": "the reactants' complex", "to": "intermediate 6", "point": "held point 2", "what": "No lower saddle was found for this part, in which Ge2–O11 forms. In its place this is the structure relaxed with Ge2–O11 held apart, from which DFT falls to the bonded side when it's let go.", "force_left_on_that_bond_eV_per_ang": 0.06, "free_energy_at_25_C_kJ_per_mol": {"ωB97M-V": 25.8, "PBE0-D3(BJ)": 24.6, "r²SCAN-D4": 22.2, "LC-ωPBE-D3(BJ)": 27.1, "ωB97M-V in C-PCM": 27.4}, "energy_without_thermal_terms_by_ωB97M-V_kJ_per_mol": -30.7, "centre": "Ge2", "centre's_charge": 1.92, "centre's_neighbours": [{"atoms": "Ge2–O5", "group": "O(Si), which leaves", "length_ang": 1.729, "bond_order": 0.8, "charge": -0.96, "hydrogen_bonds_accepted": 0}, {"atoms": "Ge2–O1", "group": "OH", "length_ang": 1.742, "bond_order": 0.84, "charge": -0.83, "hydrogen_bonds_accepted": 1, "angle_from_the_leaving_atom": 117}, {"atoms": "Ge2–F3", "group": "F", "length_ang": 1.745, "bond_order": 0.65, "charge": -0.56, "hydrogen_bonds_accepted": 0, "angle_from_the_leaving_atom": 110}, {"atoms": "Ge2–F4", "group": "F", "length_ang": 1.742, "bond_order": 0.66, "charge": -0.56, "hydrogen_bonds_accepted": 0, "angle_from_the_leaving_atom": 107}, {"atoms": "Ge2–O11", "group": "OH₂", "length_ang": 3.458, "bond_order": 0, "charge": -0.76, "hydrogen_bonds_accepted": 1, "angle_from_the_leaving_atom": 79}], "other_imaginary_modes_counted_as_real_per_cm": ["24i"]}, {"from": "intermediate 6", "to": "intermediate 5", "point": "saddle 5", "what": "Between the two ends of its descents, H18 moves from O1 to O9.", "unstable_mode_per_cm": "147i", "that_mode_mostly_changes": ["O9–H18"], "free_energy_at_25_C_kJ_per_mol": {"ωB97M-V": 25.2, "PBE0-D3(BJ)": 31.4, "r²SCAN-D4": 19.0, "LC-ωPBE-D3(BJ)": 30.8, "ωB97M-V in C-PCM": 35.8}, "energy_without_thermal_terms_by_ωB97M-V_kJ_per_mol": -41.3, "centre": "Ge2", "centre's_charge": 1.84, "centre's_neighbours": [{"atoms": "Ge2–O5", "group": "O(Si), which leaves", "length_ang": 1.772, "bond_order": 0.73, "charge": -0.97, "hydrogen_bonds_accepted": 1}, {"atoms": "Ge2–O1", "group": "OH₂", "length_ang": 1.911, "bond_order": 0.5, "charge": -0.65, "hydrogen_bonds_accepted": 0, "angle_from_the_leaving_atom": 115}, {"atoms": "Ge2–F3", "group": "F", "length_ang": 1.861, "bond_order": 0.47, "charge": -0.59, "hydrogen_bonds_accepted": 1, "angle_from_the_leaving_atom": 93}, {"atoms": "Ge2–F4", "group": "F", "length_ang": 1.803, "bond_order": 0.55, "charge": -0.61, "hydrogen_bonds_accepted": 0, "angle_from_the_leaving_atom": 93}, {"atoms": "Ge2–O11", "group": "OH", "length_ang": 1.772, "bond_order": 0.8, "charge": -0.85, "hydrogen_bonds_accepted": 0, "angle_from_the_leaving_atom": 125}], "other_changing_bonds": [{"atoms": "O9–H18", "length_ang": 2.606, "bond_order": 0}]}, {"from": "intermediate 5", "to": "intermediate 7", "point": "saddle 6", "what": "Between the two ends of its descents, Ge2–O9 forms and H19 moves from O10 to O1.", "unstable_mode_per_cm": "76i", "that_mode_mostly_changes": ["Ge2–O9"], "free_energy_at_25_C_kJ_per_mol": {"ωB97M-V": 27.8, "PBE0-D3(BJ)": 33.1, "r²SCAN-D4": 13.4, "LC-ωPBE-D3(BJ)": 34.0, "ωB97M-V in C-PCM": 36.2}, "energy_without_thermal_terms_by_ωB97M-V_kJ_per_mol": -38.7, "centre": "Ge2", "centre's_charge": 1.79, "centre's_neighbours": [{"atoms": "Ge2–O5", "group": "O(Si), which leaves", "length_ang": 1.791, "bond_order": 0.71, "charge": -0.98, "hydrogen_bonds_accepted": 0}, {"atoms": "Ge2–O1", "group": "OH", "length_ang": 1.834, "bond_order": 0.62, "charge": -0.8, "hydrogen_bonds_accepted": 1, "angle_from_the_leaving_atom": 106}, {"atoms": "Ge2–F3", "group": "F", "length_ang": 1.845, "bond_order": 0.49, "charge": -0.6, "hydrogen_bonds_accepted": 1, "angle_from_the_leaving_atom": 89}, {"atoms": "Ge2–F4", "group": "F", "length_ang": 1.844, "bond_order": 0.5, "charge": -0.62, "hydrogen_bonds_accepted": 0, "angle_from_the_leaving_atom": 91}, {"atoms": "Ge2–O9", "group": "OH₂", "length_ang": 2.817, "bond_order": 0.08, "charge": -0.77, "hydrogen_bonds_accepted": 0, "angle_from_the_leaving_atom": 74}, {"atoms": "Ge2–O11", "group": "OH", "length_ang": 1.82, "bond_order": 0.68, "charge": -0.82, "hydrogen_bonds_accepted": 1, "angle_from_the_leaving_atom": 146}], "other_changing_bonds": [{"atoms": "O1–H19", "length_ang": 1.418, "bond_order": 0.25}, {"atoms": "O10–H19", "length_ang": 1.068, "bond_order": 0.58}]}], "net_reaction": {"about": "That bond's reaction with the neutral reagent, between separate molecules in the continuum with no explicit water, each at 1 mol/L but for water, which is pure. Against eight measured equilibria, ωB97M-V's net reactions are 28 kJ/mol (109%) too favourable for the four in which HF replaces a borate's OH, and 6 (47%) off on average for the rest.", "smiles": "OO + [OH][Ge]([F])([F])[O][SiH3] >> O[O][Ge]([OH])([F])[F] + O[SiH3]", "free_energy_at_25_C_kJ_per_mol": {"ωB97M-V": 25.7, "PBE0-D3(BJ)": 26.1, "r²SCAN-D4": 20.4, "LC-ωPBE-D3(BJ)": 30.2, "CCSD(T)": 25.8, "ωB97M-V in C-PCM": 27.0}, "energy_without_thermal_terms_by_ωB97M-V_kJ_per_mol": 27.5}, "other_saddles_or_held_points": {"about": "These are the structures' own B3LYP-D4 energies, with no thermal terms, above the reactants' complex. None is on the paths above.", "list": [{"between": ["intermediate 1", "an adduct"], "is_a_saddle": true, "energy_kJ_per_mol": 8.2, "changing_bonds_ang": ["Ge–O 2.72"]}, {"between": ["intermediate 4", "an adduct"], "is_a_saddle": true, "energy_kJ_per_mol": 10.2, "changing_bonds_ang": ["O–H 1.25", "O–H 1.67", "O–H 1.17"]}, {"between": ["an adduct", "an adduct"], "is_a_saddle": true, "energy_kJ_per_mol": 15.1, "changing_bonds_ang": ["O–H 1.58", "O–H 1.34", "O–H 1.11", "O–H 1.02"]}, {"between": ["an adduct", "an adduct"], "is_a_saddle": true, "energy_kJ_per_mol": 22.3, "changing_bonds_ang": ["O–H 1.19", "O–H 1.22"]}, {"between": ["intermediate 4", "an adduct"], "is_a_saddle": true, "energy_kJ_per_mol": 22.6, "changing_bonds_ang": ["O–H 1.26", "O–H 1.16"]}, {"between": ["the products' complex", "an adduct"], "is_a_saddle": true, "energy_kJ_per_mol": 28.1, "changing_bonds_ang": ["Ge–O 2.83"]}, {"between": ["the products' complex", "an adduct"], "is_a_saddle": true, "energy_kJ_per_mol": 31.3, "changing_bonds_ang": ["Ge–O 2.94"]}]}, "starts_in_the_search": 9629, "doubts": ["Some of these results are doubtful; see the notes after them."], "series": ["Ge–OSiH₃, with OH or F on the centre, in which what changes is the number of F groups on the centre", "Ge(OH)F₂–OSiH₃ with each etchant"], "structures_ang": {"the separate cluster": ["O -0.495 -1.999 0.074", "Ge -1.225 -0.424 0.258", "F -2.601 -0.207 -0.789", "F -1.912 -0.199 1.846", "O -0.098 0.848 -0.045", "Si 1.522 1.114 -0.334", "H -1.110 -2.737 0.234", "H 1.848 0.696 -1.716", "H 2.334 0.344 0.635", "H 1.737 2.566 -0.162"], "the reactants' complex": ["O -1.359 -1.455 1.544", "Ge -1.482 -1.623 -0.173", "F -3.005 -2.400 -0.517", "F -0.319 -2.760 -0.810", "O -1.320 -0.195 -1.163", "Si -2.168 1.226 -1.421", "O 0.240 0.445 2.377", "O 1.516 -0.118 2.736", "O 2.170 -1.547 0.577", "O 0.881 2.161 0.480", "O 1.511 0.255 -1.407", "H -0.730 -0.719 1.834", "H -2.499 1.850 -0.121", "H -1.272 2.090 -2.217", "H -3.407 0.919 -2.170", "H 1.626 2.730 0.729", "H 1.739 -0.699 1.949", "H 1.984 -0.949 -0.184", "H 1.612 -2.325 0.420", "H 1.220 1.585 -0.245", "H 0.472 1.134 1.677", "H 0.594 0.031 -1.655", "H 1.998 0.362 -2.238"], "held point 1": ["O 0.110 0.698 -1.735", "Ge 1.361 -0.478 -1.471", "F 0.735 -2.039 -0.993", "F 2.163 -0.837 -2.982", "O 2.609 0.046 -0.396", "Si 3.043 0.134 1.208", "O -0.758 0.681 2.232", "O -0.141 -0.482 1.642", "O -2.322 -1.643 0.430", "O -0.175 2.515 0.344", "O -2.253 -0.323 -1.982", "H -0.821 0.301 -1.864", "H 4.487 0.461 1.202", "H 2.289 1.207 1.888", "H 2.824 -1.169 1.871", "H -0.080 1.940 -0.448", "H -0.908 -0.929 1.206", "H -3.127 -1.528 0.960", "H -2.228 -2.604 0.323", "H -0.567 1.390 1.557", "H -0.919 3.103 0.141", "H -2.378 -0.798 -1.125", "H -2.946 0.355 -2.007"], "intermediate 1": ["O 0.622 -2.624 -1.684", "Ge 1.374 -1.463 -0.583", "F 2.876 -0.597 -0.928", "F 2.267 -2.738 0.324", "O 0.490 -0.831 0.827", "Si 0.810 -0.982 2.458", "O -0.676 -0.192 -2.348", "O 0.602 0.052 -1.748", "O 0.599 2.349 -0.843", "O -1.704 2.595 0.480", "O -2.015 -0.075 -0.044", "H -0.008 -2.175 -2.278", "H 2.220 -0.626 2.738", "H 0.536 -2.361 2.922", "H -0.104 -0.033 3.131", "H -1.306 -0.152 -1.568", "H 0.585 1.060 -1.359", "H 0.609 3.004 -1.559", "H -0.247 2.510 -0.332", "H -1.969 1.649 0.396", "H -1.592 2.745 1.432", "H -2.745 -0.685 0.144", "H -1.226 -0.433 0.422"], "saddle 1": ["O 0.695 -2.601 -1.689", "Ge 1.388 -1.389 -0.595", "F 2.873 -0.464 -0.891", "F 2.335 -2.642 0.305", "O 0.481 -0.838 0.844", "Si 0.801 -1.072 2.463", "O -0.684 -0.225 -2.312", "O 0.586 0.074 -1.717", "O 0.546 2.356 -0.922", "O -1.674 2.597 0.444", "O -2.018 -0.070 0.005", "H 0.047 -2.179 -2.283", "H 2.194 -0.677 2.777", "H 0.576 -2.483 2.852", "H -0.152 -0.197 3.184", "H -1.316 -0.174 -1.537", "H 0.553 1.173 -1.338", "H 0.510 2.969 -1.674", "H -0.294 2.511 -0.380", "H -1.950 1.650 0.396", "H -1.532 2.777 1.387", "H -2.748 -0.670 0.222", "H -1.219 -0.426 0.457"], "intermediate 2": ["O -1.902 0.101 -0.086", "Ge -0.513 -0.469 0.930", "F -1.310 -2.102 1.155", "F 0.305 1.159 0.593", "O -0.486 -0.168 2.683", "Si 0.113 1.086 3.581", "O 2.056 -0.726 -0.173", "O 0.853 -1.445 0.152", "O -1.031 0.286 -2.545", "O 0.171 -1.971 -2.498", "O 0.791 1.972 -1.934", "H -2.621 -0.553 -0.061", "H -0.574 2.361 3.261", "H 1.573 1.249 3.377", "H -0.145 0.736 4.998", "H 1.678 1.725 -2.240", "H 2.610 -0.886 0.613", "H -0.572 -0.636 -2.619", "H -1.484 0.259 -1.637", "H -0.421 -2.732 -2.612", "H 0.415 -1.965 -1.543", "H 0.769 1.742 -0.978", "H -0.275 0.976 -2.420"], "saddle 2": ["O 2.542 0.598 -0.979", "Ge 0.828 1.131 -0.965", "F 1.298 2.589 0.027", "F 0.605 2.064 -2.475", "O -0.812 1.098 -0.235", "Si -1.528 2.025 0.922", "O 0.218 -0.544 -1.764", "O 1.247 -1.323 -2.396", "O -0.970 -1.733 1.791", "O 1.189 -0.159 1.539", "O -1.328 -2.140 -0.645", "H 2.592 -0.231 -1.490", "H -0.796 1.975 2.211", "H -2.888 1.467 1.122", "H -1.651 3.441 0.493", "H -0.680 -1.454 -1.124", "H 1.145 -1.089 -3.337", "H 1.301 0.515 2.228", "H -0.140 -1.185 1.799", "H -0.766 -2.542 2.285", "H 2.051 -0.599 1.478", "H -1.215 -2.001 0.399", "H -2.242 -1.904 -0.884"], "intermediate 3": ["O -2.329 1.331 -0.362", "Ge -0.599 0.347 0.348", "F -0.923 1.161 1.948", "F -1.818 -0.942 0.734", "O 0.309 1.809 -0.303", "Si 1.042 3.070 0.452", "O -0.481 -0.472 -1.357", "O 0.671 -0.031 -2.122", "O -0.234 -3.131 -1.445", "O 1.086 -2.993 0.702", "O 0.874 -0.575 1.039", "H -2.239 2.298 -0.404", "H 1.894 3.754 -0.553", "H 1.897 2.614 1.578", "H 0.047 4.041 0.975", "H 0.799 0.883 -1.773", "H -3.127 1.153 0.166", "H -0.418 -2.151 -1.477", "H 0.556 -3.155 -0.181", "H 2.018 -3.218 0.535", "H -1.098 -3.560 -1.338", "H 1.015 -1.912 0.881", "H 1.057 -0.322 1.958"], "saddle 3": ["O -1.446 0.262 -1.122", "Ge 0.374 0.279 -0.950", "F 0.613 0.963 -2.630", "F 0.662 -1.429 -1.475", "O 0.211 -0.275 0.893", "Si 1.362 -0.004 2.089", "O 2.219 0.489 -0.551", "O 2.726 1.814 -0.795", "O -2.764 -2.045 -0.778", "O 0.212 2.245 -0.260", "O -1.511 -1.865 1.482", "H -1.694 0.688 -1.958", "H 0.657 -0.348 3.349", "H 1.768 1.414 2.126", "H 2.532 -0.895 1.938", "H -2.118 -1.474 2.132", "H 2.971 1.791 -1.739", "H -0.436 2.783 -0.747", "H -2.421 -2.746 -1.353", "H -2.292 -1.213 -1.054", "H 1.096 2.648 -0.414", "H -2.057 -2.040 0.643", "H -0.666 -1.044 1.176"], "intermediate 4": ["O -1.218 -1.851 -0.563", "Ge -1.588 -0.094 -0.317", "F -2.950 0.014 -1.514", "F -2.679 -0.331 1.117", "O -0.003 0.014 0.993", "Si 0.533 1.411 1.786", "O -1.244 2.602 -1.021", "O -1.666 1.764 0.073", "O 2.080 -0.610 -1.467", "O 1.660 -2.007 0.906", "O -0.315 0.277 -1.787", "H -1.630 -2.375 0.141", "H 1.698 0.945 2.576", "H -0.522 1.907 2.689", "H 0.971 2.436 0.820", "H 0.642 -0.066 -1.660", "H 0.592 -0.800 1.015", "H 2.365 -1.161 -2.213", "H 1.253 -2.888 0.878", "H 2.339 -2.050 1.600", "H -2.085 2.818 -1.466", "H 2.055 -1.210 -0.688", "H -0.288 1.252 -1.901"], "saddle 4": ["O -1.267 -1.592 -0.161", "Ge -1.845 0.017 -0.685", "F -3.189 -0.256 -1.818", "F -2.923 0.242 0.760", "O 0.248 0.746 0.919", "Si -0.123 1.109 2.503", "O -0.386 2.330 -1.174", "O -1.669 1.862 -0.718", "O 1.382 -1.750 -1.934", "O 2.229 -1.056 0.577", "O -0.525 -0.085 -2.135", "H -1.702 -1.843 0.670", "H 1.118 1.455 3.240", "H -0.775 -0.043 3.170", "H -1.037 2.269 2.467", "H 0.251 -0.767 -2.052", "H 0.981 0.090 0.774", "H 2.073 -1.587 -2.595", "H 2.183 -1.782 1.222", "H 3.121 -0.684 0.677", "H 0.186 2.069 -0.413", "H 1.796 -1.556 -1.058", "H -0.127 0.809 -2.233"], "the products' complex": ["O -1.352 -1.369 -0.094", "Ge -1.854 0.182 -0.826", "F -3.046 0.062 -2.129", "F -3.159 0.515 0.388", "O 1.394 1.166 1.118", "Si 0.708 1.536 2.590", "O 0.079 2.179 -0.962", "O -1.203 1.842 -0.395", "O 1.313 -1.446 0.524", "O 1.268 -1.880 -2.173", "O -0.461 -0.003 -2.193", "H -1.938 -1.599 0.647", "H 1.662 1.262 3.693", "H -0.524 0.739 2.807", "H 0.390 2.980 2.547", "H 0.185 -0.810 -2.181", "H 1.460 0.195 0.898", "H 1.572 -2.063 1.226", "H 0.911 -2.757 -2.383", "H 1.478 -1.903 -1.209", "H 0.693 1.874 -0.231", "H 0.331 -1.515 0.443", "H 0.093 0.811 -2.104"], "intermediate 5": ["O 1.049 0.407 -1.804", "Ge 1.633 0.046 -0.129", "F 0.589 1.481 0.434", "F 2.648 -1.353 -0.761", "O 0.648 -1.087 0.874", "Si 0.937 -2.702 1.169", "O -1.289 1.101 2.271", "O -1.741 -0.079 1.575", "O -2.880 0.685 -0.747", "O -1.173 1.482 -2.359", "O 3.101 0.792 0.560", "H 1.370 -0.243 -2.451", "H 0.778 -3.515 -0.058", "H -0.094 -3.102 2.156", "H 2.284 -2.908 1.747", "H -0.617 1.461 1.642", "H -1.907 1.164 -1.643", "H -3.526 1.378 -0.536", "H -0.261 1.048 -2.127", "H -1.069 2.447 -2.281", "H -2.470 0.419 0.121", "H -0.889 -0.549 1.353", "H 2.878 1.632 0.993"], "intermediate 6": ["O 1.156 -0.936 0.402", "Ge -0.635 -1.112 0.483", "F -1.350 -2.588 -0.180", "F -0.570 -1.876 2.137", "O -1.679 0.218 0.999", "Si -2.211 0.707 2.492", "O 1.193 -1.551 -2.789", "O 2.379 -1.318 -2.010", "O 1.821 1.810 0.268", "O -0.233 2.111 -1.466", "O -0.753 -0.394 -1.333", "H 1.582 -1.342 1.176", "H -3.116 -0.301 3.093", "H -2.954 1.968 2.266", "H -1.070 0.957 3.405", "H 1.122 -2.524 -2.809", "H 0.533 2.144 -0.834", "H 2.700 1.933 -0.124", "H -0.114 -0.831 -1.959", "H -0.928 2.657 -1.064", "H 1.706 0.838 0.340", "H 2.009 -1.191 -1.096", "H -0.588 0.620 -1.395"], "intermediate 7": ["O 1.157 0.102 0.158", "Ge -0.448 -0.783 -0.766", "F -1.801 -1.422 -1.785", "F 0.732 -0.943 -2.151", "O -0.001 -2.379 -0.019", "Si 1.108 -3.508 -0.449", "O -2.310 2.269 1.033", "O -1.282 2.871 0.220", "O -0.828 1.026 -1.595", "O 0.837 2.232 1.749", "O -1.506 -0.216 0.613", "H 1.876 0.332 -0.455", "H 0.829 -4.083 -1.791", "H 2.488 -2.957 -0.454", "H 1.039 -4.600 0.555", "H -2.096 1.294 0.942", "H 1.010 0.895 0.751", "H -0.956 1.796 -0.956", "H 1.627 2.792 1.814", "H 0.600 2.008 2.665", "H -0.153 1.288 -2.245", "H -0.480 2.814 0.805", "H -1.444 -0.826 1.363"], "held point 2": ["O -1.020 0.177 1.500", "Ge -0.415 1.698 0.908", "F -0.923 2.030 -0.727", "F -1.237 2.943 1.807", "O 1.284 1.985 1.064", "Si 2.781 1.599 0.451", "O -3.467 -0.106 -0.754", "O -3.221 -1.013 0.340", "O 0.750 -1.783 1.278", "O -1.571 -0.829 -2.502", "O 0.857 -0.664 -1.274", "H -0.343 -0.564 1.464", "H 2.815 1.845 -1.008", "H 3.734 2.494 1.144", "H 3.104 0.187 0.749", "H -2.781 -0.385 -1.426", "H -2.474 -0.574 0.815", "H 1.548 -1.702 1.826", "H 0.410 -2.678 1.442", "H -1.685 -1.739 -2.817", "H -0.679 -0.814 -2.071", "H 0.899 -1.163 -0.430", "H 1.635 -0.944 -1.779"], "saddle 5": ["O 0.133 -1.729 0.927", "Ge -1.548 -0.878 0.604", "F -1.062 -0.972 -1.190", "F -1.759 -0.976 2.392", "O -1.492 0.894 0.611", "Si -1.526 2.021 -0.610", "O 1.876 -1.692 -0.997", "O 1.510 -0.600 -1.853", "O 1.069 1.065 2.255", "O 2.465 1.459 -0.131", "O -3.005 -1.847 0.323", "H 0.829 -1.750 0.185", "H -0.291 1.964 -1.424", "H -2.705 1.804 -1.482", "H -1.624 3.339 0.056", "H 1.867 -2.469 -1.590", "H 2.150 0.795 -0.779", "H 0.567 -1.444 1.755", "H 3.414 1.284 -0.038", "H 1.589 1.186 1.427", "H 0.149 1.165 1.961", "H 0.523 -0.602 -1.777", "H -3.128 -2.018 -0.626"], "saddle 6": ["O 1.470 0.695 0.842", "Ge 0.144 -0.366 0.151", "F -1.128 0.902 0.571", "F 1.288 -1.711 -0.381", "O -0.459 -1.367 1.509", "Si -0.028 -2.875 2.018", "O -1.512 2.874 -1.232", "O -0.206 2.727 -1.826", "O -1.986 -1.880 -0.900", "O 1.485 3.054 0.066", "O -0.085 0.120 -1.588", "H 2.345 0.281 0.761", "H -0.344 -3.912 1.004", "H -0.829 -3.142 3.239", "H 1.412 -2.956 2.365", "H -1.469 2.248 -0.466", "H 0.812 3.028 -0.713", "H -1.851 -1.877 -1.859", "H 1.513 2.054 0.440", "H 1.118 3.631 0.760", "H -2.038 -2.819 -0.666", "H -0.115 1.728 -1.929", "H 0.461 -0.436 -2.165"]}, "notes_on_the_results": {"doubts": ["A side branch leads to intermediate 7, with another of the molecules bound to the centre. By our calculation of a like case, in which that molecule is the etchant, breaking the named bond from there, or one like it, is easier than returning to the path. That rival reaction may well be the main one, and the barrier leaves its branch out."]}, "run_times": ["search by a learned potential (OrbMol-v2) plus a model of solvation, 3 runs (13 to 23 atoms): 121 to 1,442 s each on 16 vCPUs (AMD EPYC, Intel Xeon).", "convergence of saddles, with the descents to their ends, by B3LYP-D4 in C-PCM water, in PySCF, 15 runs (23 atoms): 252 to 1,508 s each on 8 vCPUs (AMD EPYC, Intel Xeon).", "relaxation of the lowest candidates by B3LYP-D4 in C-PCM water, in PySCF, 9 runs (23 atoms): 300 to 419 s each on 8 vCPUs (AMD EPYC, Intel Xeon).", "vibrations by B3LYP-D4 in C-PCM water, in PySCF, 17 runs (23 atoms): 441 to 926 s each on 16 vCPUs (AMD EPYC, Intel Xeon).", "def2-TZVPD single points in PySCF, in four functionals in SMD water, and in ωB97M-V also in C-PCM and a vacuum, 27 runs (4 to 23 atoms): 22 to 1,065 s each on 4 vCPUs (AMD EPYC, Intel Xeon).", "search by a learned potential (OrbMol-v2) plus a model of solvation, 4 runs (4 to 10 atoms): 18 to 204 s each on 4 vCPUs (AMD EPYC).", "relaxation of the lowest candidates by B3LYP-D4 in C-PCM water, in PySCF, 5 runs (4 to 13 atoms): 17 to 192 s each on 4 vCPUs (AMD EPYC).", "vibrations by B3LYP-D4 in C-PCM water, in PySCF, 5 runs (4 to 13 atoms): 13 to 223 s each on 4 vCPUs (AMD EPYC, Intel Xeon)."]}